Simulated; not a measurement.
{"formula": "Ni21Zn2B20", "space_group": "I4/mmm", "property": "optical response and colour of a metal", "method": {"name": "r²SCAN", "program": "dft", "known_error": "In our tests on 21 metals, its reflectance near 633 nm missed the measured one by 4 percentage points in the median, but by 19 to 28 in copper, TiN and AuAl₂, and in an earlier test by 38 in VN."}, "notes": ["The spectrum is that of independent particles, without local fields or spin–orbit coupling. The free electrons' damping isn't calculated, but taken as 0.1 eV. The transitions between bands are smeared by 0.1 eV, and their lifetimes, which would smooth peaks and dips, are left out.", "A reflectance is a flat surface's at normal incidence, and the colour is that of its mirror reflection in daylight. They and ε are means over polarisations. The film is free-standing and has that mean ε, and the sunlight is AM1.5G. The sphere is far smaller than the wavelength, and a value for a range is a mean over photon energy. The dip is the lowest clear local minimum from 390 to 750 nm, and its place is only rough.", "The lowest plasmon is taken as the first energy at which ε₁ rises through zero with an ε₂ under 2, or under 5 if that zero is sharp. The strongest peak of energy loss can lie far higher. Over 8 eV ε₁ often grazes zero, so the plasmon can be many eV wide, and another zero could have counted. Its energy hasn't been tested against measurement."], "values": {"unscreened_plasma_energy_of_free_electrons_eV": 1.97, "least_unscreened_plasma_energy_over_polarisations_eV": 1.8, "polarisation_of_plasmon_and_onset": "across c", "lowest_plasmon_eV": 21.97, "interband_onset_eV": null, "reflectance_percent": {"450 nm": 42, "550 nm": 47, "633 nm": 43, "650 nm": 43}, "permittivity_at_633_nm": {"ε1": 5.9, "ε2": 14}, "dip_in_reflectance": {"wavelength_nm": 660, "reflectance_percent": 43}, "interband_ε2": {"0.5 eV": 61, "0.75 eV": 33, "1 eV": 28, "1.25 eV": 26, "1.5 eV": 18, "2 eV": 14, "3 eV": 10, "5 eV": 8.3}, "colour_CIELAB": {"L*": 73, "a*": -4, "b*": 4, "C*": 6}, "sunlight_absorbed_by_an_opaque_piece_percent": 50, "daylight_through_a_10_nm_film_percent": 29, "width_of_hyperbolic_range_eV": 0.0, "absorption_of_a_small_sphere_in_water_um2_per_um3": {"400 to 700 nm": 16, "700 to 1350 nm": 6.7}, "mean_interband_ε2_from_800_to_2500_nm": 30}, "structure": {"cell": {"a": 7.139, "c": 14.147}, "sites": [["Ni", "2a", 0, 0, 0], ["Ni", "4d", 0, 0.5, 0.25], ["Ni", "4e", 0, 0, 0.3615], ["Ni", "8f", 0.25, 0.25, 0.25], ["Ni", "8j", 0.2403, 0.5, 0], ["Ni", "16n", 0, 0.2997, 0.1007], ["Zn", "4e", 0, 0, 0.1896], ["B", "8h", 0.2017, 0.2017, 0], ["B", "16m", 0.2065, 0.2065, 0.3942], ["B", "16n", 0, 0.3003, 0.3453]], "relaxed_in": "r²SCAN", "starting_structure": "a measured one from the Crystallography Open Database"}, "ground_state": {"method": "r²SCAN", "program": "dft", "energy_above_hull_meV_per_atom": 0, "magnetic_order": "none"}, "notes_on_the_results": {"notes": ["The free electrons' plasma energy is 1.97 eV (2.1 across c and 1.8 along c). The plasmon is given for light polarised across c, where the crystal conducts best. That polarisation's ε₁ first rises through zero at 1.44 eV, but with an ε₂ of 17 that is too damped to count as a plasmon. The lowest zero that is sharp, or has little loss, is the plasmon at 21.97 eV.", "For light polarised across c, the ε₂ of the transitions between bands is already over 1 at 0.3 eV, the lowest energy that is looked at, so no onset is given. A clear window, in which it stays under 1 just above the plasmon, is looked for only where the plasmon lies under 5 eV.", "The absorption of a small sphere of it in water has no strong, clear peak between 0.5 and 5 eV, but rises to 38 μm² per μm³ by 5 eV. The sphere's plasmon needs ε₁ near −3.5 and a small ε₂.", "From 6.01 eV to 7.41 eV, ε₁ is negative for one polarisation and positive for another, and that is the widest of several such stretches. But to count as hyperbolic it has to be larger in size than ε₂ in both, and no such range is 0.05 eV wide. Within that stretch it comes nearest at 7.12 eV, where ε is 0.96 + 7.4i across c and −1.2 + 6.7i along c."]}, "run_times": {"this_property": ["r²SCAN single point with independent-particle optics (43 atoms, 200 k-points, 100-point k-mesh for the optics, 466 bands, k·p interpolation between the k-points): 96 s on 16 vCPUs (AMD EPYC)."]}}